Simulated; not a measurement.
{"material": "amorphous Ta₄₈Al₂₇Hf₂₅ oxide", "nominal_atomic_percent": {"Al": 8.7, "Hf": 8.05, "O": 67.79, "Ta": 15.46}, "how_its_cells_were_made": "The learned potential PET-MAD-S 1.6 cooled 6 melts of about 99 atoms (starting temperature 4100 to 4500 K) at 90 to 99 K/ps, with its pressure corrected to DFT's, to 45% of their starting temperature, and then to 300 K in a few ps. VASP, in r²SCAN+rVV10 without spin, then relaxed each glass's atoms and volume at 0 K. Springs kept the hot anions from pairing. So fast a quench leaves more disorder than a real glass has, and the composition may really crystallise or unmix.", "cell": "Number 3 of 6. One cell's values scatter about the glass's.", "atoms_in_the_cell": {"Al": 9, "Hf": 8, "O": 67, "Ta": 15}, "structure": {"method": "A learned potential's quench, last relaxed in r²SCAN+rVV10 by our DFT code.", "cubic_cell_side_angstrom": 10.638, "positions_angstrom": {"Al": [[7.76, 4.15, 3.36], [8.03, 6.81, 0.23], [1.47, 7.21, 3.46], [1.02, 0.44, 6.06], [2.57, 2.01, 0.56], [9.67, 6.09, 2.82], [5.06, 7.49, 10.51], [4.99, 4.81, 2.88], [10.44, 4.17, 5.41]], "Hf": [[4.59, 4.76, 8.38], [9.66, 5.82, 8.56], [8.75, 10.53, 6.23], [4.15, 6.55, 5.36], [4.12, 10.45, 4.98], [6.85, 7.65, 4.04], [9.78, 3.64, 0.47], [2.37, 5.42, 0.1]], "O": [[0.25, 4.26, 7.1], [5.25, 6.46, 3.61], [3.75, 8.51, 0.42], [8.67, 6.68, 6.84], [8.04, 2.75, 10.47], [1.01, 3.5, 4.32], [10.51, 9.65, 6.51], [9.07, 4.55, 2.16], [4.2, 6.03, 9.99], [8.0, 6.08, 3.66], [2.64, 4.42, 8.93], [2.37, 1.92, 9.38], [6.17, 6.03, 8.16], [8.39, 7.44, 9.19], [6.46, 7.18, 0.82], [0.41, 4.84, 9.71], [10.57, 9.43, 0.4], [1.62, 3.62, 0.92], [6.16, 7.36, 5.89], [2.63, 6.05, 4.19], [5.58, 1.38, 4.31], [8.76, 5.32, 10.35], [0.88, 5.71, 2.47], [8.06, 9.75, 2.22], [6.07, 0.97, 1.37], [2.13, 0.23, 0.71], [1.9, 8.89, 8.85], [6.22, 4.04, 4.26], [7.78, 2.22, 2.82], [10.26, 1.29, 5.4], [8.55, 4.24, 8.02], [4.05, 0.02, 9.16], [1.99, 0.14, 4.6], [10.56, 0.0, 3.03], [10.29, 7.76, 3.53], [5.1, 0.17, 6.9], [6.22, 4.12, 1.75], [10.26, 2.28, 1.98], [8.49, 8.6, 5.16], [1.63, 8.72, 2.32], [3.26, 6.79, 7.33], [5.98, 9.52, 3.99], [4.57, 4.78, 6.27], [2.38, 2.01, 2.47], [8.17, 0.52, 4.42], [6.57, 2.76, 6.73], [5.75, 8.41, 9.07], [4.29, 2.79, 7.71], [3.62, 1.72, 5.71], [3.72, 8.52, 5.57], [6.52, 1.14, 9.36], [10.29, 5.83, 4.9], [3.86, 3.74, 3.85], [1.47, 1.83, 7.15], [6.02, 3.68, 9.37], [4.23, 2.63, 0.45], [8.62, 1.3, 7.64], [2.49, 10.23, 6.86], [10.43, 2.42, 9.53], [1.33, 7.99, 5.23], [1.39, 7.1, 0.11], [3.5, 5.14, 1.82], [9.19, 7.29, 1.47], [3.81, 10.29, 2.97], [0.42, 7.18, 7.4], [7.33, 9.52, 7.43], [9.02, 3.47, 4.59]], "Ta": [[3.31, 1.21, 7.78], [7.64, 2.69, 8.38], [5.12, 3.0, 5.53], [9.83, 9.11, 2.03], [6.71, 0.45, 3.05], [6.08, 2.71, 0.49], [10.06, 7.57, 5.65], [9.55, 1.8, 3.62], [5.8, 10.29, 8.56], [2.04, 0.08, 2.71], [1.96, 8.9, 0.07], [2.16, 4.03, 2.95], [2.13, 8.22, 7.05], [1.08, 3.23, 8.52], [7.1, 7.5, 7.66]]}}, "density": {"method": "The volume that VASP's r²SCAN+rVV10 gave after the learned potential's quench.", "known_error": "It was 4% from the measured density (root mean square) in 45 oxide glasses and dense films.", "g_per_cm3": 7.53}, "thermal_conductivity": {"method": "Calculated by the harmonic theory of Allen and Feldman, in r²SCAN+rVV10 without spin, by our plane-wave PAW DFT code. That relaxed the cell's atoms again at its volume, to 0.003 eV/Å, and found its force constants by perturbation theory, at 500 eV and Γ. They were interpolated to 4×4×4 wavevectors, with the long-ranged forces of the Born charges. A mode's diffusivity sums its couplings to the others by the heat flux, and we gave that sum's delta function a Gaussian's standard deviation of 1.3 meV, which is four spacings of the lower half of the modes. The modes have Bose–Einstein statistics, and the structure is frozen at every temperature. Anharmonicity, the long free paths of sound waves, any electrons' heat and a film's interfaces are left out.", "known_error": "It usually reads low, and it failed its check on films. For about 55 bulk oxide glasses at room temperature, it gave a median 0.8 of the measured value, and 0.65 to 1.1 for eight in ten. About a quarter of those were measured as diffusivities, which we multiplied by our own heat capacities. For 19 oxide and nitride films the median was 0.8 too, but that range was 0.5 to 1.6, and it predicted the changes between one laboratory's films no better than assuming none. In–Zn and In–Ga–Zn oxides read 0.45 to 0.75, and no oxide of Hf or Zr could be checked. Other temperatures are nearly unchecked, and the cold values can be much lower still, as Si₃N₄'s was at 100 K.", "at_300_k_w_per_m_k": 0.802, "along_x_y_and_z_at_300_k_w_per_m_k": [0.83, 0.837, 0.738], "by_temperature_w_per_m_k": {"100 K": 0.368, "150 K": 0.521, "200 K": 0.641, "250 K": 0.733, "300 K": 0.802, "400 K": 0.892, "500 K": 0.944, "600 K": 0.977}}, "dielectric_response": {"method": "Perturbation theory in r²SCAN+rVV10 by our DFT code, on a shifted 2×2×2 mesh, with the ions' part from the harmonic modes at Γ. One soft mode can dominate that part in a cell.", "known_error": "These weren't themselves checked against measurements. In 356 oxide cells both constants were a median 2% above those of a method in VASP, whose static constant erred by about 25% against measured oxides. That one was 1.6 to 1.8 times too high for five of nine films with much La or Zr, and only 0.4 to 0.6 of the four highest measured constants, those of Nb₂O₅, SrTa₂O₆, LaLuO₃ and a bismuth borate.", "electronic_dielectric_constant": 4.11, "static_dielectric_constant": 17.5, "mean_born_charges_e": {"Al": 3.2, "Hf": 5.13, "O": -2.35, "Ta": 5.86}}, "run_times": ["r²SCAN+rVV10 relaxation, perturbation theory with a field and Allen–Feldman sums in our DFT code (99 atoms): 602 s on 16 vCPUs (AMD EPYC)."]}